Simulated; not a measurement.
{"formula": "Ca3Au4In2Ga2", "space_group": "P-3m1", "property": "optical response and colour of a metal", "method": {"name": "r²SCAN", "program": "dft", "known_error": "In our tests on 21 metals, its reflectance near 633 nm missed the measured one by 4 percentage points in the median, but by 19 to 28 in copper, TiN and AuAl₂, and in an earlier test by 38 in VN."}, "notes": ["The spectrum is that of independent particles, without local fields or spin–orbit coupling. The free electrons' damping isn't calculated, but taken as 0.1 eV. The transitions between bands are smeared by 0.1 eV, and their lifetimes, which would smooth peaks and dips, are left out.", "A reflectance is a flat surface's at normal incidence, and the colour is that of its mirror reflection in daylight. They and ε are means over polarisations. The film is free-standing and has that mean ε, and the sunlight is AM1.5G. The sphere is far smaller than the wavelength, and a value for a range is a mean over photon energy. The dip is the lowest clear local minimum from 390 to 750 nm, and its place is only rough.", "r²SCAN puts the filled d bands of Au too high, so any transitions from them begin too low, in a true metal by some tenths of an eV.", "The lowest plasmon is taken as the first energy at which ε₁ rises through zero with an ε₂ under 2, or under 5 if that zero is sharp. The strongest peak of energy loss can lie far higher. Over 8 eV ε₁ often grazes zero, so the plasmon can be many eV wide, and another zero could have counted. Its energy hasn't been tested against measurement."], "values": {"unscreened_plasma_energy_of_free_electrons_eV": 4.82, "least_unscreened_plasma_energy_over_polarisations_eV": 4.5, "polarisation_of_plasmon_and_onset": "none, as they are those of the mean ε", "lowest_plasmon_eV": 11.44, "interband_onset_eV": null, "reflectance_percent": {"450 nm": 62, "550 nm": 58, "633 nm": 53, "650 nm": 54}, "permittivity_at_633_nm": {"ε1": -2.1, "ε2": 18}, "dip_in_reflectance": {"wavelength_nm": 630, "reflectance_percent": 53}, "interband_ε2": {"0.5 eV": 63, "0.75 eV": 31, "1 eV": 19, "1.25 eV": 19, "1.5 eV": 23, "2 eV": 19, "3 eV": 11, "5 eV": 5.7}, "plasmonic_quality_−ε1/ε2_at_633_nm": 0.12, "colour_CIELAB": {"L*": 80, "a*": 0, "b*": -4, "C*": 4}, "sunlight_absorbed_by_an_opaque_piece_percent": 38, "daylight_through_a_10_nm_film_percent": 25, "width_of_hyperbolic_range_eV": 0.0, "absorption_of_a_small_sphere_in_water_um2_per_um3": {"400 to 700 nm": 17, "700 to 1350 nm": 6.2}, "mean_interband_ε2_from_800_to_2500_nm": 27}, "structure": {"cell": {"a": 4.614, "c": 13.594}, "sites": [["Ca", "1a", 0, 0, 0], ["Ca", "2c", 0, 0, 0.2637], ["Au", "2d", "1/3", "2/3", 0.1312], ["Au", "2d", "1/3", "2/3", 0.6365], ["In", "2d", "1/3", "2/3", 0.4308], ["Ga", "2d", "1/3", "2/3", 0.8547]], "relaxed_in": "r²SCAN", "starting_structure": "a calculated one from the Alexandria database"}, "ground_state": {"method": "r²SCAN", "program": "dft", "energy_above_hull_meV_per_atom": 35, "magnetic_order": "none"}, "notes_on_the_results": {"notes": ["The free electrons' plasma energy is 4.82 eV (5.0 across c and 4.5 along c). With the transitions between bands, the lowest plasmon lies at 11.44 eV, where the mean ε₁ rises through zero and ε₂, with the free electrons' part, is 0.93.", "Up to 8 eV, the mean ε₂ of the transitions between bands has a local peak of 25 at 1.6 eV. It is already over 1 at 0.3 eV, the lowest energy that is looked at, so no onset is given. A clear window, in which it stays under 1 just above the plasmon, is looked for only where the plasmon lies under 5 eV.", "At 633 nm, by axis, ε is −1.3 + 14i across c and −3.9 + 25i along c. Depending on the polarisation, it reflects 50% across c and 60% along c, a contrast of 10 points.", "Between 0.5 and 5 eV, a small sphere of it in water absorbs with its most prominent peak at 4.02 eV, where its cross-section for each volume is 89 μm² per μm³ and ε is −2.7 + 2.8i for the polarisation that absorbs most. The sphere's plasmon needs ε₁ near −3.5 and a small ε₂.", "From 4.43 eV to 4.86 eV, ε₁ is negative for one polarisation and positive for another, and that is the widest of several such stretches. But to count as hyperbolic it has to be larger in size than ε₂ in both, and no such range is 0.05 eV wide. Within that stretch it comes nearest at 4.60 eV, where ε is −1.1 + 6.3i across c and 0.61 + 3.8i along c."]}, "run_times": {"this_property": ["r²SCAN single point with independent-particle optics (11 atoms, 400 k-points, 167 bands, k·p interpolation between the k-points): 2.6 min on 4 vCPUs (AMD EPYC)."]}}